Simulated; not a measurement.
{"formula": "SrPd2Al8", "space_group": "C2/m", "property": "electric field gradients and quadrupole couplings", "method": {"name": "r²SCAN", "program": "our DFT code", "known_error": "In our tests on 74 crystals, 83 quadrupole couplings of various elements lay typically 10% from the measured ones, and within 25% four times in five, though small ones can be far off."}, "notes": ["The gradients are for atoms at rest. Vzz is the tensor's principal value of largest size. A coupling is the size of eQVzz/h, for the isotope's tabulated quadrupole moment Q (Stone, IAEA, INDC(NDS)-0833, 2021). A site's number counts its element's sites in the structure's order.", "The gradient at Pd is what is left of large parts that cancel. In our repeats of gradients over 0.3 × 10²¹ V/m² that passed our other checks, our DFT code's and VASP's sizes differed by over a quarter at 3 of 36 sites of Pd and 12 of 55 of Pt."], "caution": "Some of these results are doubtful; see the notes after them.", "values": {"sites": {"Sr": {"Vzz_1e21_V_per_m2": 2.56, "asymmetry": 0.09, "isotope": "87Sr", "quadrupole_coupling_size_MHz": 18.9, "highest_NQR_line_MHz": 3.14}, "Pd": {"Vzz_1e21_V_per_m2": 3.09, "asymmetry": 0.74, "isotope": "105Pd", "quadrupole_coupling_size_MHz": 49.4, "highest_NQR_line_MHz": 13.6}, "Al1": {"Vzz_1e21_V_per_m2": 0.97, "asymmetry": 0.78, "Vzz_axis": "along b", "isotope": "27Al", "quadrupole_coupling_size_MHz": 3.43, "highest_NQR_line_MHz": 0.942}, "Al2": {"Vzz_1e21_V_per_m2": 2.88, "asymmetry": 0.26, "Vzz_axis": "at 81° to its shortest bond (to Pd)", "isotope": "27Al", "quadrupole_coupling_size_MHz": 10.2, "highest_NQR_line_MHz": 3.03}, "Al3": {"Vzz_1e21_V_per_m2": 0.65, "asymmetry": 0.42, "Vzz_axis": "towards a neighbouring Al", "isotope": "27Al", "quadrupole_coupling_size_MHz": 2.3, "highest_NQR_line_MHz": 0.669}, "Al4": {"Vzz_1e21_V_per_m2": -1.2, "asymmetry": 0.46, "Vzz_axis": "at 34° to its shortest bond (to Pd)", "isotope": "27Al", "quadrupole_coupling_size_MHz": 4.24, "highest_NQR_line_MHz": 1.22}}}, "structure": {"cell": {"a": 11.565, "b": 4.435, "c": 9.334, "beta": 123.71}, "sites": [["Sr", "2a", 0, 0, 0], ["Pd", "4i", 0.1961, 0, 0.7677], ["Al", "4i", 0.0689, 0, 0.4182], ["Al", "4i", 0.2943, 0, 0.3681], ["Al", "4i", 0.3383, 0, 0.1051], ["Al", "4i", 0.3773, 0, 0.6972]], "relaxed_in": "r²SCAN", "starting_structure": "a guess, made by putting other elements into another crystal's structure, and relaxing or resizing it with learned potentials"}, "ground_state": {"method": "r²SCAN", "program": "our DFT code", "energy_above_hull_meV_per_atom": 0, "magnetic_order": "none"}, "notes_on_the_results": {"notes": ["At Al3, a coarser mesh of k-points changes the gradient by 5%.", "By Löwdin's projections, Al1's p orbital along the axis of Vzz holds 0.64 electrons, and the two across it 0.73 each on average; Al2's p orbital along the axis of Vzz holds 0.60 electrons, and the two across it 0.78 each on average; Al4's p orbital along the axis of Vzz holds 0.78 electrons, and the two across it 0.70 each on average. These counts move charge from anions to cations, so they compare only between sites with like neighbours, and to about 0.03 electron. In our tests an imbalance of under 0.2 electron followed the gradient poorly.", "At Sr and Pd, a coarser mesh of k-points may change the gradient by up to a quarter, or by 0.04 × 10²¹ V/m² where it is small."]}, "run_times": {"this_property": ["Our DFT code, r²SCAN single point with electric field gradients, 2 runs (11 atoms): 6 s (450 k-points) and 13 s (1,080 k-points) on 16 vCPUs (AMD EPYC).", "Our DFT code, r²SCAN single point (11 atoms, 450 k-points): 11 s on 16 vCPUs (AMD EPYC).", "Together these used 8.0 vCPU-minutes."]}}